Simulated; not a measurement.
{"material": "amorphous Ti₀.₆Ga₀.₄O₁.₃₁N₀.₃₃ on 4H-SiC", "family": "amorphous insulators on GaN and silicon carbide", "design": {"channel": "4H-SiC", "host": "Ti", "guest": "Ga", "share": 0.4, "nitrogen": 0.2}, "what": "one periodic stack of amorphous Ti₀.₆Ga₀.₄O₁.₃₁N₀.₃₃ and 4H-SiC(0001), with two interfaces", "formula": "Ga16Ti24C120H24N16O60Si120", "method": "Quenched from the melt with the learned potential PET-MAD, and partly relaxed in r²SCAN with the channel's inner planes held. The barriers use this stack's line-up, HSE06 edges for the channel, and dielectric-dependent PBE0 edges for the vibrating glass. The channel is two mirrored halves, whose backs are capped with hydrogen and face each other across a gap.", "check_against_measurements": {"summary": "Barriers for holes were compared with 18 photoemission values from three groups, mostly of simple oxides on GaN. A change of insulator within one group's values was 0.63 eV off, against 1.03 eV for predicting no change, but among the metal oxides alone it was hardly better than predicting no change. Barriers for electrons failed the same check (1.6 eV off, no better than no change), and oxynitrides, the interface's own dipole and the other properties are unchecked.", "properties": {"barrier for holes": {"bar": "missed, with an error in a change of 0.63 eV, where 0.5 was allowed and predicting no change gives 1.03", "least_change_taken_as_resolved": "0.65 eV"}}, "failed": {"barrier for electrons": "an error in a change of 1.63 eV, against a bar of 0.50 and 1.60 for predicting no change"}}, "known_limit": "Against 12 measured cases on GaN and SiC, ten of this method's conduction edges were within about 0.8 eV, as often high as low. MgO's was about 3 eV too low, and that of an oxide of Al and Ti 1.5 eV too high. So a change in the barrier for electrons between insulators was no better than predicting none.", "caveats": ["By our own rule, a cell is partly crystallised if its cations' strongest Bragg peak is over half a perfect crystal's. Glassy ones have 0.15 to 0.4 of it, and some lie between.", "The hybrid's gaps of these glasses can miss those of real films by about 2 eV either way. Silica's is 9.9 eV against a measured 8.9 (Afanas'ev and Stesmans, 2000), and MgO's barriers on GaN are 2.3 eV for holes and 0.1 for electrons, against a measured 1.2 and 2.8 (Supardan and colleagues, 2019)."], "quench_ps": 13.8, "partly_crystallised": false, "strongest_bragg_peak_of_the_cations": 0.481, "barriers_ev": {"electrons": -0.489, "holes": 1.399}, "r2scan_gap_at_one_k_point_ev": 1.574, "largest_force_left_ev_angstrom": 0.305, "structure_from_learned_potential": {"lattice_angstrom": [[9.228, 5.328, 0.0], [-9.228, 5.328, 0.0], [0.0, 0.0, 45.282]], "sites_fractional": [["Si", 0.0014, 0.5032, 0.6048], ["Si", 0.1704, 0.8383, 0.6056], ["Si", 0.0025, 0.0063, 0.606], ["Si", 0.1677, 0.3386, 0.6059], ["Si", 0.3327, 0.6692, 0.6053], ["Si", 0.3331, 0.1666, 0.6061], ["Si", 0.4985, 0.5035, 0.6043], ["Si", 0.6674, 0.8382, 0.6064], ["Si", 0.5015, 0.0042, 0.6058], ["Si", 0.6674, 0.3359, 0.6049], ["Si", 0.8336, 0.6701, 0.6047], ["Si", 0.8369, 0.1729, 0.605], ["C", 0.1665, 0.6701, 0.5913], ["C", 0.3352, 0.0021, 0.5911], ["C", 0.1684, 0.1717, 0.5918], ["C", 0.3333, 0.503, 0.591], ["C", 0.5, 0.8367, 0.5919], ["C", 0.5004, 0.3358, 0.5916], ["C", 0.6665, 0.6705, 0.5912], ["C", 0.8351, 0.0044, 0.5919], ["C", 0.6682, 0.1697, 0.5916], ["C", 0.8343, 0.5021, 0.5911], ["C", 0.0023, 0.8381, 0.5923], ["C", 0.0021, 0.3374, 0.5909], ["Si", 0.1666, 0.6673, 0.5497], ["Si", 0.3336, 0.0001, 0.5497], ["Si", 0.1669, 0.1676, 0.5501], ["Si", 0.3332, 0.5003, 0.5496], ["Si", 0.4999, 0.8339, 0.5501], ["Si", 0.4999, 0.3335, 0.5498], ["Si", 0.6664, 0.6674, 0.5497], ["Si", 0.8337, 0.0007, 0.55], ["Si", 0.6667, 0.167, 0.5497], ["Si", 0.8334, 0.5001, 0.5496], ["Si", 0.0006, 0.8344, 0.5501], ["Si", 0.0004, 0.3339, 0.5495], ["C", 0.1667, 0.5, 0.5358], ["C", 0.3333, 0.8333, 0.5358], ["C", 0.1667, 1.0, 0.5358], ["C", 0.3333, 0.3333, 0.5358], ["C", 0.5, 0.6667, 0.5358], ["C", 0.5, 0.1667, 0.5358], ["C", 0.6667, 0.5, 0.5358], ["C", 0.8333, 0.8333, 0.5358], ["C", 0.6667, 1.0, 0.5358], ["C", 0.8333, 0.3333, 0.5358], ["C", 0.0, 0.6667, 0.5358], ["C", 0.0, 0.1667, 0.5358], ["Si", 0.1667, 0.5, 0.494], ["Si", 0.3333, 0.8333, 0.494], ["Si", 0.1667, 1.0, 0.494], ["Si", 0.3333, 0.3333, 0.494], ["Si", 0.5, 0.6667, 0.494], ["Si", 0.5, 0.1667, 0.494], ["Si", 0.6667, 0.5, 0.494], ["Si", 0.8333, 0.8333, 0.494], ["Si", 0.6667, 1.0, 0.494], ["Si", 0.8333, 0.3333, 0.494], ["Si", 0.0, 0.6667, 0.494], ["Si", 0.0, 0.1667, 0.494], ["C", 0.1667, 0.6667, 0.4801], ["C", 0.3333, 0.0, 0.4801], ["C", 0.1667, 0.1667, 0.4801], ["C", 0.3333, 0.5, 0.4801], ["C", 0.5, 0.8333, 0.4801], ["C", 0.5, 0.3333, 0.4801], ["C", 0.6667, 0.6667, 0.4801], ["C", 0.8333, 0.0, 0.4801], ["C", 0.6667, 0.1667, 0.4801], ["C", 0.8333, 0.5, 0.4801], ["C", 0.0, 0.8333, 0.4801], ["C", 0.0, 0.3333, 0.4801], ["Si", 0.1667, 0.6667, 0.4384], ["Si", 0.3333, 0.0, 0.4384], ["Si", 0.1667, 0.1667, 0.4384], ["Si", 0.3333, 0.5, 0.4384], ["Si", 0.5, 0.8333, 0.4384], ["Si", 0.5, 0.3333, 0.4384], ["Si", 0.6667, 0.6667, 0.4384], ["Si", 0.8333, 0.0, 0.4384], ["Si", 0.6667, 0.1667, 0.4384], ["Si", 0.8333, 0.5, 0.4384], ["Si", 0.0, 0.8333, 0.4384], ["Si", 0.0, 0.3333, 0.4384], ["C", 1.0, 0.5, 0.4246], ["C", 0.1667, 0.8333, 0.4246], ["C", 0.0, 0.0, 0.4246], ["C", 0.1667, 0.3333, 0.4246], ["C", 0.3333, 0.6667, 0.4246], ["C", 0.3333, 0.1667, 0.4246], ["C", 0.5, 0.5, 0.4246], ["C", 0.6667, 0.8333, 0.4246], ["C", 0.5, 1.0, 0.4246], ["C", 0.6667, 0.3333, 0.4246], ["C", 0.8333, 0.6667, 0.4246], ["C", 0.8333, 0.1667, 0.4246], ["Si", 1.0, 0.5, 0.3828], ["Si", 0.1667, 0.8333, 0.3828], ["Si", 0.0, 0.0, 0.3828], ["Si", 0.1667, 0.3333, 0.3828], ["Si", 0.3333, 0.6667, 0.3828], ["Si", 0.3333, 0.1667, 0.3828], ["Si", 0.5, 0.5, 0.3828], ["Si", 0.6667, 0.8333, 0.3828], ["Si", 0.5, 1.0, 0.3828], ["Si", 0.6667, 0.3333, 0.3828], ["Si", 0.8333, 0.6667, 0.3828], ["Si", 0.8333, 0.1667, 0.3828], ["C", 0.1667, 0.6667, 0.3688], ["C", 0.3333, 0.0, 0.3688], ["C", 0.1667, 0.1667, 0.3688], ["C", 0.3333, 0.5, 0.3688], ["C", 0.5, 0.8333, 0.3688], ["C", 0.5, 0.3333, 0.3688], ["C", 0.6667, 0.6667, 0.3688], ["C", 0.8333, 0.0, 0.3688], ["C", 0.6667, 0.1667, 0.3688], ["C", 0.8333, 0.5, 0.3688], ["C", 0.0, 0.8333, 0.3688], ["C", 0.0, 0.3333, 0.3688], ["H", 0.1667, 0.6667, 0.3452], ["H", 0.3333, 0.0, 0.3452], ["H", 0.1667, 0.1667, 0.3452], ["H", 0.3333, 0.5, 0.3452], ["H", 0.5, 0.8333, 0.3452], ["H", 0.5, 0.3333, 0.3452], ["H", 0.6667, 0.6667, 0.3452], ["H", 0.8333, 0.0, 0.3452], ["H", 0.6667, 0.1667, 0.3452], ["H", 0.8333, 0.5, 0.3452], ["H", 0.0, 0.8333, 0.3452], ["H", 0.0, 0.3333, 0.3452], ["Si", 0.0002, 0.5057, 0.999], ["Si", 0.1624, 0.8338, 0.0003], ["Si", 0.9954, 0.0007, 0.9999], ["Si", 0.1643, 0.3327, 0.9995], ["Si", 0.3296, 0.6658, 0.9986], ["Si", 0.331, 0.1707, 0.0015], ["Si", 0.5007, 0.5033, 0.0], ["Si", 0.6638, 0.8363, 0.0012], ["Si", 0.4965, 0.0019, 0.9997], ["Si", 0.6667, 0.3378, 0.9995], ["Si", 0.8326, 0.6706, 0.9992], ["Si", 0.831, 0.1701, 0.9995], ["C", 0.1653, 0.6688, 0.0138], ["C", 0.3302, 0.0024, 0.0138], ["C", 0.1628, 0.1667, 0.014], ["C", 0.3317, 0.5001, 0.0135], ["C", 0.4963, 0.8343, 0.0136], ["C", 0.4998, 0.3357, 0.014], ["C", 0.6666, 0.6698, 0.0138], ["C", 0.8308, 0.0027, 0.0142], ["C", 0.6641, 0.1695, 0.013], ["C", 0.8334, 0.5038, 0.0132], ["C", 0.9972, 0.835, 0.0138], ["C", 0.9993, 0.3377, 0.0131], ["Si", 0.1664, 0.6667, 0.0554], ["Si", 0.3328, 0.0002, 0.0556], ["Si", 0.1658, 0.1666, 0.0557], ["Si", 0.3329, 0.5001, 0.0552], ["Si", 0.4991, 0.8333, 0.0554], ["Si", 0.5001, 0.3337, 0.0557], ["Si", 0.6669, 0.6672, 0.0556], ["Si", 0.8329, 0.0006, 0.0557], ["Si", 0.6663, 0.1672, 0.0552], ["Si", 0.8337, 0.5008, 0.0553], ["Si", 0.9993, 0.8334, 0.0555], ["Si", 0.0002, 0.3346, 0.0551], ["C", 0.1667, 0.5, 0.0694], ["C", 0.3333, 0.8333, 0.0694], ["C", 0.1667, 1.0, 0.0694], ["C", 0.3333, 0.3333, 0.0694], ["C", 0.5, 0.6667, 0.0694], ["C", 0.5, 0.1667, 0.0694], ["C", 0.6667, 0.5, 0.0694], ["C", 0.8333, 0.8333, 0.0694], ["C", 0.6667, 1.0, 0.0694], ["C", 0.8333, 0.3333, 0.0694], ["C", 0.0, 0.6667, 0.0694], ["C", 0.0, 0.1667, 0.0694], ["Si", 0.1667, 0.5, 0.1112], ["Si", 0.3333, 0.8333, 0.1112], ["Si", 0.1667, 1.0, 0.1112], ["Si", 0.3333, 0.3333, 0.1112], ["Si", 0.5, 0.6667, 0.1112], ["Si", 0.5, 0.1667, 0.1112], ["Si", 0.6667, 0.5, 0.1112], ["Si", 0.8333, 0.8333, 0.1112], ["Si", 0.6667, 1.0, 0.1112], ["Si", 0.8333, 0.3333, 0.1112], ["Si", 0.0, 0.6667, 0.1112], ["Si", 0.0, 0.1667, 0.1112], ["C", 0.1667, 0.6667, 0.1251], ["C", 0.3333, 0.0, 0.1251], ["C", 0.1667, 0.1667, 0.1251], ["C", 0.3333, 0.5, 0.1251], ["C", 0.5, 0.8333, 0.1251], ["C", 0.5, 0.3333, 0.1251], ["C", 0.6667, 0.6667, 0.1251], ["C", 0.8333, 0.0, 0.1251], ["C", 0.6667, 0.1667, 0.1251], ["C", 0.8333, 0.5, 0.1251], ["C", 0.0, 0.8333, 0.1251], ["C", 0.0, 0.3333, 0.1251], ["Si", 0.1667, 0.6667, 0.1668], ["Si", 0.3333, 0.0, 0.1668], ["Si", 0.1667, 0.1667, 0.1668], ["Si", 0.3333, 0.5, 0.1668], ["Si", 0.5, 0.8333, 0.1668], ["Si", 0.5, 0.3333, 0.1668], ["Si", 0.6667, 0.6667, 0.1668], ["Si", 0.8333, 0.0, 0.1668], ["Si", 0.6667, 0.1667, 0.1668], ["Si", 0.8333, 0.5, 0.1668], ["Si", 0.0, 0.8333, 0.1668], ["Si", 0.0, 0.3333, 0.1668], ["C", 1.0, 0.5, 0.1806], ["C", 0.1667, 0.8333, 0.1806], ["C", 0.0, 0.0, 0.1806], ["C", 0.1667, 0.3333, 0.1806], ["C", 0.3333, 0.6667, 0.1806], ["C", 0.3333, 0.1667, 0.1806], ["C", 0.5, 0.5, 0.1806], ["C", 0.6667, 0.8333, 0.1806], ["C", 0.5, 1.0, 0.1806], ["C", 0.6667, 0.3333, 0.1806], ["C", 0.8333, 0.6667, 0.1806], ["C", 0.8333, 0.1667, 0.1806], ["Si", 1.0, 0.5, 0.2224], ["Si", 0.1667, 0.8333, 0.2224], ["Si", 0.0, 0.0, 0.2224], ["Si", 0.1667, 0.3333, 0.2224], ["Si", 0.3333, 0.6667, 0.2224], ["Si", 0.3333, 0.1667, 0.2224], ["Si", 0.5, 0.5, 0.2224], ["Si", 0.6667, 0.8333, 0.2224], ["Si", 0.5, 1.0, 0.2224], ["Si", 0.6667, 0.3333, 0.2224], ["Si", 0.8333, 0.6667, 0.2224], ["Si", 0.8333, 0.1667, 0.2224], ["C", 0.1667, 0.6667, 0.2363], ["C", 0.3333, 0.0, 0.2363], ["C", 0.1667, 0.1667, 0.2363], ["C", 0.3333, 0.5, 0.2363], ["C", 0.5, 0.8333, 0.2363], ["C", 0.5, 0.3333, 0.2363], ["C", 0.6667, 0.6667, 0.2363], ["C", 0.8333, 0.0, 0.2363], ["C", 0.6667, 0.1667, 0.2363], ["C", 0.8333, 0.5, 0.2363], ["C", 0.0, 0.8333, 0.2363], ["C", 0.0, 0.3333, 0.2363], ["H", 0.1667, 0.6667, 0.26], ["H", 0.3333, 0.0, 0.26], ["H", 0.1667, 0.1667, 0.26], ["H", 0.3333, 0.5, 0.26], ["H", 0.5, 0.8333, 0.26], ["H", 0.5, 0.3333, 0.26], ["H", 0.6667, 0.6667, 0.26], ["H", 0.8333, 0.0, 0.26], ["H", 0.6667, 0.1667, 0.26], ["H", 0.8333, 0.5, 0.26], ["H", 0.0, 0.8333, 0.26], ["H", 0.0, 0.3333, 0.26], ["O", 0.8461, 0.1975, 0.6412], ["N", 0.6646, 0.1819, 0.7515], ["O", 0.3944, 0.0636, 0.7863], ["O", 0.3371, 0.3917, 0.6953], ["O", 0.3262, 0.4736, 0.9143], ["N", 0.8194, 0.5245, 0.9065], ["Ti", 0.1329, 0.6705, 0.6706], ["Ga", 0.4859, 0.8279, 0.9461], ["N", 0.4901, 0.6998, 0.6942], ["Ti", 0.9812, 0.34, 0.668], ["O", 0.1995, 0.064, 0.6943], ["N", 0.8339, 0.6758, 0.9599], ["Ga", 0.1863, 0.3596, 0.8868], ["O", 0.193, 0.64, 0.7545], ["N", 0.1528, 0.8364, 0.9618], ["N", 0.1687, 0.522, 0.692], ["O", 0.402, 0.3253, 0.8043], ["Ga", 0.8125, 0.8467, 0.9419], ["O", 0.293, 0.8214, 0.6905], ["Ti", 0.8843, 0.387, 0.8944], ["Ti", 0.6999, 0.021, 0.8919], ["O", 0.4777, 0.6895, 0.8499], ["O", 0.4945, 0.5021, 0.6411], ["Ga", 0.1852, 0.5022, 0.9403], ["Ti", 0.4698, 0.8472, 0.8402], ["Ti", 0.6379, 0.1675, 0.6715], ["O", 0.7325, 0.2044, 0.8975], ["Ti", 0.5354, 0.5792, 0.7186], ["O", 0.32, 0.658, 0.641], ["N", 0.0395, 0.3597, 0.911], ["Ga", 0.3241, 0.0103, 0.6675], ["O", 0.9795, 0.9985, 0.9638], ["O", 0.8537, 0.8401, 0.7976], ["O", 0.9812, 0.3408, 0.7413], ["O", 0.0057, 0.8233, 0.9037], ["O", 0.3275, 0.1504, 0.6412], ["O", 0.8147, 0.0239, 0.749], ["N", 0.4873, 0.3651, 0.7404], ["O", 0.4117, 0.5576, 0.7971], ["Ti", 0.0207, 0.0385, 0.6816], ["Ti", 0.3638, 0.1802, 0.8886], ["Ga", 0.8403, 0.8713, 0.7581], ["N", 0.511, 0.4961, 0.9621], ["O", 0.677, 0.3629, 0.9633], ["O", 0.3179, 0.8577, 0.8567], ["Ti", 0.6769, 0.4964, 0.938], ["O", 0.9441, 0.4255, 0.8568], ["Ga", 0.9989, 0.9914, 0.8927], ["O", 0.2953, 0.3964, 0.8539], ["O", 0.5442, 0.8805, 0.9083], ["O", 0.8321, 0.1761, 0.9639], ["O", 0.508, 0.0224, 0.6422], ["O", 0.1746, 0.1674, 0.8908], ["Ga", 0.6667, 0.866, 0.6811], ["Ti", 0.9699, 0.8669, 0.827], ["O", 0.4252, 0.1757, 0.8517], ["O", 0.8238, 0.6589, 0.6401], ["Ti", 0.3675, 0.3976, 0.7676], ["Ti", 0.4601, 0.5235, 0.8361], ["O", 0.009, 0.0186, 0.642], ["Ga", 0.6578, 0.3537, 0.7444], ["O", 0.6859, 0.7019, 0.7412], ["O", 0.6691, 0.8473, 0.6414], ["O", 0.6837, 0.0406, 0.6945], ["N", 0.3287, 0.6627, 0.961], ["O", 0.9401, 0.5051, 0.7957], ["O", 0.6703, 0.553, 0.6946], ["Ga", 0.9911, 0.5108, 0.7563], ["O", 0.3289, 0.1726, 0.9643], ["Ti", 0.8618, 0.6786, 0.7178], ["O", 0.008, 0.5039, 0.6417], ["Ti", 0.8074, 0.1642, 0.7292], ["O", 0.1968, 0.2798, 0.7521], ["N", 0.4788, 0.992, 0.9618], ["O", 0.9732, 0.8365, 0.7402], ["Ti", 0.339, 0.7106, 0.7166], ["N", 0.3036, 0.0012, 0.9052], ["O", 0.3741, 0.5584, 0.7428], ["Ga", 0.1556, 0.3715, 0.7209], ["O", 0.0114, 0.5284, 0.9619], ["O", 0.6435, 0.5623, 0.8537], ["O", 0.4739, 0.856, 0.7982], ["O", 0.1655, 0.3549, 0.642], ["O", 0.7008, 0.6905, 0.9117], ["Ti", 0.0084, 0.6843, 0.9388], ["N", 0.8657, 0.0176, 0.9142], ["Ti", 0.0308, 0.5699, 0.8287], ["Ti", 0.7868, 0.66, 0.8812], ["O", 0.6574, 0.8362, 0.9642], ["O", 0.1421, 0.0311, 0.8222], ["O", 0.6439, 0.9901, 0.8528], ["O", 0.1838, 0.84, 0.6421], ["O", 0.9945, 0.6764, 0.6901], ["Ti", 0.1778, 0.8195, 0.8836], ["O", 0.4431, 0.8749, 0.7403], ["O", 0.0149, 0.2071, 0.694], ["O", 0.4788, 0.3271, 0.9142], ["O", 0.2139, 0.6302, 0.8196], ["N", 0.1645, 0.3241, 0.9612], ["Ti", 0.3568, 0.3624, 0.942], ["N", 0.8343, 0.5209, 0.7402], ["O", 0.0134, 0.7287, 0.8466], ["N", 0.4918, 0.1689, 0.6906], ["O", 0.8279, 0.313, 0.6897], ["O", 0.8486, 0.8875, 0.6925], ["Ga", 0.3209, 0.6623, 0.7851], ["Ti", 0.3233, 0.0044, 0.9472], ["Ga", 0.3759, 0.2431, 0.7061], ["O", 0.6663, 0.3411, 0.6418], ["Ga", 0.9767, 0.1874, 0.9406], ["O", 0.1366, 0.6712, 0.9073], ["Ti", 0.512, 0.0075, 0.7685], ["Ga", 0.665, 0.5077, 0.6565], ["O", 0.8814, 0.8781, 0.8608], ["Ti", 0.3387, 0.1424, 0.8156], ["Ga", 0.3319, 0.5172, 0.665]]}, "structure_after_r2scan": {"lattice_angstrom": [[9.228, 5.328, 0.0], [-9.228, 5.328, 0.0], [0.0, 0.0, 45.282]], "sites_fractional": [["Si", 0.9999, 0.4989, 0.6049], ["Si", 0.1701, 0.8346, 0.6058], ["Si", 0.0008, 0.0015, 0.6057], ["Si", 0.1664, 0.3342, 0.6058], ["Si", 0.3317, 0.665, 0.6059], ["Si", 0.3325, 0.165, 0.6053], ["Si", 0.498, 0.5, 0.6045], ["Si", 0.6655, 0.8334, 0.6063], ["Si", 0.5006, 0.0004, 0.6051], ["Si", 0.6664, 0.3321, 0.605], ["Si", 0.8319, 0.6661, 0.6051], ["Si", 0.8351, 0.1686, 0.6045], ["C", 0.1659, 0.6666, 0.5918], ["C", 0.334, 0.9994, 0.5911], ["C", 0.1667, 0.1679, 0.5918], ["C", 0.3326, 0.4997, 0.5914], ["C", 0.4986, 0.8327, 0.5921], ["C", 0.5001, 0.3334, 0.5916], ["C", 0.6657, 0.6671, 0.5913], ["C", 0.8335, 0.0003, 0.592], ["C", 0.6672, 0.1666, 0.5915], ["C", 0.8335, 0.499, 0.5915], ["C", 0.0014, 0.8339, 0.5926], ["C", 0.001, 0.334, 0.591], ["Si", 0.1665, 0.6668, 0.5498], ["Si", 0.3332, 0.9995, 0.5497], ["Si", 0.1665, 0.1671, 0.55], ["Si", 0.3332, 0.4999, 0.5497], ["Si", 0.4994, 0.8329, 0.5501], ["Si", 0.5, 0.3333, 0.5498], ["Si", 0.6663, 0.6668, 0.5498], ["Si", 0.8333, 0.9999, 0.55], ["Si", 0.6666, 0.1666, 0.5496], ["Si", 0.8333, 0.4996, 0.5497], ["Si", 0.0004, 0.8335, 0.5502], ["Si", 0.0003, 0.3334, 0.5495], ["C", 0.1667, 0.5, 0.5358], ["C", 0.3333, 0.8333, 0.5358], ["C", 0.1667, 1.0, 0.5358], ["C", 0.3333, 0.3333, 0.5358], ["C", 0.5, 0.6667, 0.5358], ["C", 0.5, 0.1667, 0.5358], ["C", 0.6667, 0.5, 0.5358], ["C", 0.8333, 0.8333, 0.5358], ["C", 0.6667, 1.0, 0.5358], ["C", 0.8333, 0.3333, 0.5358], ["C", 0.0, 0.6667, 0.5358], ["C", 0.0, 0.1667, 0.5358], ["Si", 0.1667, 0.5, 0.494], ["Si", 0.3333, 0.8333, 0.494], ["Si", 0.1667, 1.0, 0.494], ["Si", 0.3333, 0.3333, 0.494], ["Si", 0.5, 0.6667, 0.494], ["Si", 0.5, 0.1667, 0.494], ["Si", 0.6667, 0.5, 0.494], ["Si", 0.8333, 0.8333, 0.494], ["Si", 0.6667, 1.0, 0.494], ["Si", 0.8333, 0.3333, 0.494], ["Si", 0.0, 0.6667, 0.494], ["Si", 0.0, 0.1667, 0.494], ["C", 0.1667, 0.6667, 0.4801], ["C", 0.3333, 0.0, 0.4801], ["C", 0.1667, 0.1667, 0.4801], ["C", 0.3333, 0.5, 0.4801], ["C", 0.5, 0.8333, 0.4801], ["C", 0.5, 0.3333, 0.4801], ["C", 0.6667, 0.6667, 0.4801], ["C", 0.8333, 0.0, 0.4801], ["C", 0.6667, 0.1667, 0.4801], ["C", 0.8333, 0.5, 0.4801], ["C", 0.0, 0.8333, 0.4801], ["C", 0.0, 0.3333, 0.4801], ["Si", 0.1667, 0.6667, 0.4384], ["Si", 0.3333, 0.0, 0.4384], ["Si", 0.1667, 0.1667, 0.4384], ["Si", 0.3333, 0.5, 0.4384], ["Si", 0.5, 0.8333, 0.4384], ["Si", 0.5, 0.3333, 0.4384], ["Si", 0.6667, 0.6667, 0.4384], ["Si", 0.8333, 0.0, 0.4384], ["Si", 0.6667, 0.1667, 0.4384], ["Si", 0.8333, 0.5, 0.4384], ["Si", 0.0, 0.8333, 0.4384], ["Si", 0.0, 0.3333, 0.4384], ["C", 1.0, 0.5, 0.4246], ["C", 0.1667, 0.8333, 0.4246], ["C", 0.0, 0.0, 0.4246], ["C", 0.1667, 0.3333, 0.4246], ["C", 0.3333, 0.6667, 0.4246], ["C", 0.3333, 0.1667, 0.4246], ["C", 0.5, 0.5, 0.4246], ["C", 0.6667, 0.8333, 0.4246], ["C", 0.5, 1.0, 0.4246], ["C", 0.6667, 0.3333, 0.4246], ["C", 0.8333, 0.6667, 0.4246], ["C", 0.8333, 0.1667, 0.4246], ["Si", 1.0, 0.5, 0.3828], ["Si", 0.1667, 0.8333, 0.3828], ["Si", 0.0, 0.0, 0.3828], ["Si", 0.1667, 0.3333, 0.3828], ["Si", 0.3333, 0.6667, 0.3828], ["Si", 0.3333, 0.1667, 0.3828], ["Si", 0.5, 0.5, 0.3828], ["Si", 0.6667, 0.8333, 0.3828], ["Si", 0.5, 1.0, 0.3828], ["Si", 0.6667, 0.3333, 0.3828], ["Si", 0.8333, 0.6667, 0.3828], ["Si", 0.8333, 0.1667, 0.3828], ["C", 0.1667, 0.6667, 0.3688], ["C", 0.3333, 0.0, 0.3688], ["C", 0.1667, 0.1667, 0.3688], ["C", 0.3333, 0.5, 0.3688], ["C", 0.5, 0.8333, 0.3688], ["C", 0.5, 0.3333, 0.3688], ["C", 0.6667, 0.6667, 0.3688], ["C", 0.8333, 0.0, 0.3688], ["C", 0.6667, 0.1667, 0.3688], ["C", 0.8333, 0.5, 0.3688], ["C", 0.0, 0.8333, 0.3688], ["C", 0.0, 0.3333, 0.3688], ["H", 0.1667, 0.6667, 0.3452], ["H", 0.3333, 0.0, 0.3452], ["H", 0.1667, 0.1667, 0.3452], ["H", 0.3333, 0.5, 0.3452], ["H", 0.5, 0.8333, 0.3452], ["H", 0.5, 0.3333, 0.3452], ["H", 0.6667, 0.6667, 0.3452], ["H", 0.8333, 0.0, 0.3452], ["H", 0.6667, 0.1667, 0.3452], ["H", 0.8333, 0.5, 0.3452], ["H", 0.0, 0.8333, 0.3452], ["H", 0.0, 0.3333, 0.3452], ["Si", 0.0016, 0.5031, 0.9993], ["Si", 0.1643, 0.8326, 0.0001], ["Si", 0.996, 0.9984, 0.0001], ["Si", 0.1661, 0.3295, 0.9995], ["Si", 0.3303, 0.6624, 0.9986], ["Si", 0.3318, 0.167, 0.0015], ["Si", 0.5022, 0.5001, 0.9999], ["Si", 0.6649, 0.8335, 0.001], ["Si", 0.4973, 0.9989, 0.9992], ["Si", 0.6683, 0.3351, 0.9998], ["Si", 0.8344, 0.6673, 0.999], ["Si", 0.8325, 0.1674, 0.9991], ["C", 0.1667, 0.6671, 0.0137], ["C", 0.3318, 0.0001, 0.0139], ["C", 0.164, 0.1638, 0.014], ["C", 0.3331, 0.4977, 0.0134], ["C", 0.4974, 0.8318, 0.0133], ["C", 0.5006, 0.3328, 0.014], ["C", 0.6681, 0.6675, 0.0135], ["C", 0.8313, 0.0003, 0.0141], ["C", 0.6653, 0.1667, 0.0127], ["C", 0.8346, 0.5012, 0.0133], ["C", 0.9984, 0.833, 0.0137], ["C", 0.0006, 0.3351, 0.0129], ["Si", 0.1666, 0.6666, 0.0554], ["Si", 0.3329, 0.9998, 0.0557], ["Si", 0.1659, 0.166, 0.0557], ["Si", 0.3332, 0.4995, 0.0552], ["Si", 0.4992, 0.8329, 0.0553], ["Si", 0.5001, 0.3332, 0.0557], ["Si", 0.6671, 0.6666, 0.0555], ["Si", 0.8329, 0.0001, 0.0556], ["Si", 0.6663, 0.1665, 0.0551], ["Si", 0.8339, 0.5005, 0.0553], ["Si", 0.9994, 0.833, 0.0555], ["Si", 0.0003, 0.3341, 0.055], ["C", 0.1667, 0.5, 0.0694], ["C", 0.3333, 0.8333, 0.0694], ["C", 0.1667, 1.0, 0.0694], ["C", 0.3333, 0.3333, 0.0694], ["C", 0.5, 0.6667, 0.0694], ["C", 0.5, 0.1667, 0.0694], ["C", 0.6667, 0.5, 0.0694], ["C", 0.8333, 0.8333, 0.0694], ["C", 0.6667, 1.0, 0.0694], ["C", 0.8333, 0.3333, 0.0694], ["C", 0.0, 0.6667, 0.0694], ["C", 0.0, 0.1667, 0.0694], ["Si", 0.1667, 0.5, 0.1112], ["Si", 0.3333, 0.8333, 0.1112], ["Si", 0.1667, 1.0, 0.1112], ["Si", 0.3333, 0.3333, 0.1112], ["Si", 0.5, 0.6667, 0.1112], ["Si", 0.5, 0.1667, 0.1112], ["Si", 0.6667, 0.5, 0.1112], ["Si", 0.8333, 0.8333, 0.1112], ["Si", 0.6667, 1.0, 0.1112], ["Si", 0.8333, 0.3333, 0.1112], ["Si", 0.0, 0.6667, 0.1112], ["Si", 0.0, 0.1667, 0.1112], ["C", 0.1667, 0.6667, 0.1251], ["C", 0.3333, 0.0, 0.1251], ["C", 0.1667, 0.1667, 0.1251], ["C", 0.3333, 0.5, 0.1251], ["C", 0.5, 0.8333, 0.1251], ["C", 0.5, 0.3333, 0.1251], ["C", 0.6667, 0.6667, 0.1251], ["C", 0.8333, 0.0, 0.1251], ["C", 0.6667, 0.1667, 0.1251], ["C", 0.8333, 0.5, 0.1251], ["C", 0.0, 0.8333, 0.1251], ["C", 0.0, 0.3333, 0.1251], ["Si", 0.1667, 0.6667, 0.1668], ["Si", 0.3333, 0.0, 0.1668], ["Si", 0.1667, 0.1667, 0.1668], ["Si", 0.3333, 0.5, 0.1668], ["Si", 0.5, 0.8333, 0.1668], ["Si", 0.5, 0.3333, 0.1668], ["Si", 0.6667, 0.6667, 0.1668], ["Si", 0.8333, 0.0, 0.1668], ["Si", 0.6667, 0.1667, 0.1668], ["Si", 0.8333, 0.5, 0.1668], ["Si", 0.0, 0.8333, 0.1668], ["Si", 0.0, 0.3333, 0.1668], ["C", 1.0, 0.5, 0.1806], ["C", 0.1667, 0.8333, 0.1806], ["C", 0.0, 0.0, 0.1806], ["C", 0.1667, 0.3333, 0.1806], ["C", 0.3333, 0.6667, 0.1806], ["C", 0.3333, 0.1667, 0.1806], ["C", 0.5, 0.5, 0.1806], ["C", 0.6667, 0.8333, 0.1806], ["C", 0.5, 1.0, 0.1806], ["C", 0.6667, 0.3333, 0.1806], ["C", 0.8333, 0.6667, 0.1806], ["C", 0.8333, 0.1667, 0.1806], ["Si", 1.0, 0.5, 0.2224], ["Si", 0.1667, 0.8333, 0.2224], ["Si", 0.0, 0.0, 0.2224], ["Si", 0.1667, 0.3333, 0.2224], ["Si", 0.3333, 0.6667, 0.2224], ["Si", 0.3333, 0.1667, 0.2224], ["Si", 0.5, 0.5, 0.2224], ["Si", 0.6667, 0.8333, 0.2224], ["Si", 0.5, 1.0, 0.2224], ["Si", 0.6667, 0.3333, 0.2224], ["Si", 0.8333, 0.6667, 0.2224], ["Si", 0.8333, 0.1667, 0.2224], ["C", 0.1667, 0.6667, 0.2363], ["C", 0.3333, 0.0, 0.2363], ["C", 0.1667, 0.1667, 0.2363], ["C", 0.3333, 0.5, 0.2363], ["C", 0.5, 0.8333, 0.2363], ["C", 0.5, 0.3333, 0.2363], ["C", 0.6667, 0.6667, 0.2363], ["C", 0.8333, 0.0, 0.2363], ["C", 0.6667, 0.1667, 0.2363], ["C", 0.8333, 0.5, 0.2363], ["C", 0.0, 0.8333, 0.2363], ["C", 0.0, 0.3333, 0.2363], ["H", 0.1667, 0.6667, 0.26], ["H", 0.3333, 0.0, 0.26], ["H", 0.1667, 0.1667, 0.26], ["H", 0.3333, 0.5, 0.26], ["H", 0.5, 0.8333, 0.26], ["H", 0.5, 0.3333, 0.26], ["H", 0.6667, 0.6667, 0.26], ["H", 0.8333, 0.0, 0.26], ["H", 0.6667, 0.1667, 0.26], ["H", 0.8333, 0.5, 0.26], ["H", 0.0, 0.8333, 0.26], ["H", 0.0, 0.3333, 0.26], ["O", 0.8422, 0.189, 0.6409], ["N", 0.6695, 0.1641, 0.7487], ["O", 0.461, 0.0107, 0.7963], ["O", 0.3336, 0.3757, 0.6964], ["O", 0.3293, 0.4654, 0.9141], ["N", 0.8277, 0.5051, 0.9063], ["Ti", 0.1354, 0.6583, 0.6705], ["Ga", 0.4869, 0.8222, 0.9459], ["N", 0.4849, 0.672, 0.6956], ["Ti", 0.9828, 0.3285, 0.6671], ["O", 0.1969, 0.0474, 0.6932], ["N", 0.8387, 0.6708, 0.9596], ["Ga", 0.1899, 0.3365, 0.888], ["O", 0.1997, 0.611, 0.7535], ["N", 0.1572, 0.8368, 0.9614], ["N", 0.1636, 0.5019, 0.6921], ["O", 0.3745, 0.2214, 0.7967], ["Ga", 0.8111, 0.8327, 0.9422], ["O", 0.2913, 0.7969, 0.6929], ["Ti", 0.8908, 0.3663, 0.8924], ["Ti", 0.697, 0.993, 0.8893], ["O", 0.4607, 0.6506, 0.8537], ["O", 0.4939, 0.4962, 0.6416], ["Ga", 0.1922, 0.4934, 0.9398], ["Ti", 0.4651, 0.8071, 0.8363], ["Ti", 0.6386, 0.153, 0.6711], ["O", 0.743, 0.1821, 0.8927], ["Ti", 0.5345, 0.555, 0.7212], ["O", 0.3163, 0.6491, 0.6418], ["N", 0.0422, 0.3439, 0.9114], ["Ga", 0.3269, 0.0118, 0.6645], ["O", 0.9798, 0.9952, 0.9637], ["O", 0.887, 0.8417, 0.7967], ["O", 0.9808, 0.3127, 0.7412], ["O", 0.0121, 0.805, 0.9025], ["O", 0.3283, 0.1533, 0.6406], ["O", 0.764, 0.9838, 0.7539], ["N", 0.4917, 0.3438, 0.7394], ["O", 0.4104, 0.4866, 0.8023], ["Ti", 0.0145, 0.0173, 0.6813], ["Ti", 0.3699, 0.1874, 0.8848], ["Ga", 0.8343, 0.8542, 0.7588], ["N", 0.5147, 0.4897, 0.9617], ["O", 0.6814, 0.3583, 0.9635], ["O", 0.3281, 0.8451, 0.8535], ["Ti", 0.6858, 0.4906, 0.9377], ["O", 0.9742, 0.4129, 0.8565], ["Ga", 0.9971, 0.9705, 0.8927], ["O", 0.3285, 0.3457, 0.8608], ["O", 0.5408, 0.868, 0.9078], ["O", 0.8352, 0.17, 0.9635], ["O", 0.5048, 0.0149, 0.6417], ["O", 0.1674, 0.1464, 0.8942], ["Ga", 0.656, 0.842, 0.681], ["Ti", 0.9872, 0.8458, 0.8277], ["O", 0.4635, 0.1788, 0.8526], ["O", 0.8206, 0.653, 0.6407], ["Ti", 0.3625, 0.3427, 0.7691], ["Ti", 0.4759, 0.5021, 0.8411], ["O", 0.0049, 0.0073, 0.642], ["Ga", 0.6642, 0.336, 0.7426], ["O", 0.6887, 0.6778, 0.7429], ["O", 0.6631, 0.8361, 0.6415], ["O", 0.678, 0.0199, 0.6938], ["N", 0.3298, 0.6571, 0.9609], ["O", 0.9571, 0.4777, 0.7956], ["O", 0.672, 0.5367, 0.6957], ["Ga", 0.9971, 0.4871, 0.7553], ["O", 0.3308, 0.1664, 0.9642], ["Ti", 0.863, 0.6618, 0.7182], ["O", 0.0061, 0.494, 0.6421], ["Ti", 0.8041, 0.1458, 0.7275], ["O", 0.1969, 0.25, 0.7496], ["N", 0.4766, 0.9849, 0.9612], ["O", 0.9696, 0.8273, 0.7388], ["Ti", 0.3315, 0.6898, 0.7179], ["N", 0.311, 0.9994, 0.903], ["O", 0.3869, 0.5357, 0.7488], ["Ga", 0.1522, 0.3428, 0.7193], ["O", 0.0138, 0.5267, 0.9622], ["O", 0.6626, 0.5472, 0.8528], ["O", 0.5068, 0.7919, 0.796], ["O", 0.1629, 0.3467, 0.6422], ["O", 0.7095, 0.671, 0.9105], ["Ti", 0.0235, 0.6812, 0.9385], ["N", 0.8603, 0.9951, 0.9136], ["Ti", 0.0531, 0.553, 0.8275], ["Ti", 0.8045, 0.6432, 0.8812], ["O", 0.6579, 0.8297, 0.964], ["O", 0.175, 0.9852, 0.8309], ["O", 0.6396, 0.9443, 0.8505], ["O", 0.1885, 0.8358, 0.6428], ["O", 0.9957, 0.6632, 0.6902], ["Ti", 0.1973, 0.8191, 0.8827], ["O", 0.4536, 0.8517, 0.7417], ["O", 0.0116, 0.1866, 0.6931], ["O", 0.4796, 0.3154, 0.9137], ["O", 0.2394, 0.6156, 0.8168], ["N", 0.1693, 0.3182, 0.9613], ["Ti", 0.3616, 0.3543, 0.942], ["N", 0.8422, 0.5054, 0.7408], ["O", 0.0138, 0.696, 0.8454], ["N", 0.4898, 0.1528, 0.69], ["O", 0.8264, 0.2919, 0.6907], ["O", 0.8399, 0.8706, 0.6931], ["Ga", 0.3417, 0.6151, 0.7828], ["Ti", 0.3269, 0.0036, 0.9451], ["Ga", 0.3718, 0.2239, 0.706], ["O", 0.666, 0.3341, 0.6421], ["Ga", 0.9767, 0.1696, 0.9409], ["O", 0.1584, 0.676, 0.9083], ["Ti", 0.5688, 0.9686, 0.7685], ["Ga", 0.6638, 0.4993, 0.6568], ["O", 0.8914, 0.8595, 0.8599], ["Ti", 0.3701, 0.0829, 0.8187], ["Ga", 0.3354, 0.5093, 0.6656]]}, "definitions": "The barrier for holes is the channel's valence edge less the insulator's, and that for electrons is the insulator's conduction edge less the channel's. By our own rule, the glass's valence edge passes over one filled level for every 20 anions, which in oxides usually puts it 0.2 to 0.7 eV under the highest, and with nitrogen can put it further. Its conduction edge passes over up to as many empty levels that are spread over fewer than ten atoms.", "run_times": ["r²SCAN and HSE06 on the channel's crystal (8 atoms): 8 s on 16 vCPUs (Intel Xeon).", "melt, quench and vibrations of the glass with PET-MAD, 6 runs (113 atoms): 3,117 to 3,287 s each on 4 vCPUs (AMD EPYC).", "r²SCAN relaxation of the glass in the DFT code, 6 runs (113 atoms): 217 to 838 s each on 16 vCPUs (AMD EPYC, Intel Xeon).", "levels of the glass in the DFT code, once with HSE06 and twice with dielectric-dependent PBE0, 6 runs (113 atoms): 338 to 875 s each on 16 vCPUs (AMD EPYC, Intel Xeon).", "melt and quench of the insulator on the channel with PET-MAD, 10 runs (284 atoms): 947 to 1,923 s each on 16 vCPUs (AMD EPYC).", "r²SCAN relaxation of the stack in the DFT code, 10 runs (380 atoms): 244 to 618 s each on 16 vCPUs (Intel Xeon)."]}